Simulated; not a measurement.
{"formula": "Rb3Nb2AsSe11", "space_group": "Cc", "property": "relaxed structure and ground state", "method": {"name": "r²SCAN+D3", "program": "dft", "in_general": "The crystal is relaxed with density functional theory in a plane-wave PAW code, using r²SCAN+D3, with spin. That is r²SCAN, a meta-GGA functional, with the D3(BJ) correction for dispersion forces. DFT starts from a learned potential's guess (PET-MAD or PET-OMat) where that lies near the starting structure, and from the starting structure too where the guess goes far. A few collinear magnetic orders are tried wherever a moment survives, and the relaxation keeps the starting symmetry unless such an order lowers it. All this is at 0 K, for perfectly ordered crystals, without zero-point energy, spin–orbit coupling or a Hubbard U. D3 adds an attraction between pairs of atoms, whose strength goes by their elements and their numbers of neighbours. It is used with Becke–Johnson damping and without its three-body term. D4 has one, but its pair terms differ too, since they depend on charges and have other fitted numbers. In the binding between layers, chains or molecules, that difference outweighed the triples in about half of 38 crystals that we compared. For some elements the pairs' strength can change abruptly with the number of neighbours, which put steps of up to 75 meV per atom in the energies of their measured crystals as we scaled the cells. Such steps turned up with Cr, Mn, Fe, Co, Ni, Ge, Mo, Tc, Ru, Pd, In, Sn, W, Re, Tl and Pb, though seldom with some of them."}, "structure": {"cell": {"a": 15.106, "b": 13.227, "c": 10.042, "beta": 99.98}, "sites": [["Rb", "4a", 0, 0.0673, 0], ["Rb", "4a", 0.1111, 0.4209, 0.7557], ["Rb", "4a", 0.248, 0.0792, 0.6707], ["Nb", "4a", 0.1991, 0.2283, 0.2731], ["Nb", "4a", 0.3823, 0.2955, 0.0868], ["As", "4a", 0.4639, 0.157, 0.8221], ["Se", "4a", 0.0332, 0.1679, 0.6737], ["Se", "4a", 0.0882, 0.3097, 0.0769], ["Se", "4a", 0.1175, 0.3432, 0.4304], ["Se", "4a", 0.1301, 0.0792, 0.3314], ["Se", "4a", 0.2027, 0.2055, 0.0143], ["Se", "4a", 0.2962, 0.4629, 0.0253], ["Se", "4a", 0.305, 0.4059, 0.2483], ["Se", "4a", 0.3304, 0.2517, 0.4789], ["Se", "4a", 0.3676, 0.1617, 0.2928], ["Se", "4a", 0.3949, 0.3187, 0.8292], ["Se", "4a", 0.3945, 0.0998, 0.0106]], "relaxed_in": "r²SCAN+D3", "starting_structure": "a measured one from the Crystallography Open Database", "before_relaxation": {"space_group": "Cc", "cell": {"a": 15.111, "b": 13.242, "c": 10.041, "beta": 99.77}, "sites": [["Rb", "4a", 0, 0.0679, 0], ["Rb", "4a", 0.1149, 0.4234, 0.7541], ["Rb", "4a", 0.2502, 0.0785, 0.6734], ["Nb", "4a", 0.2013, 0.2259, 0.2726], ["Nb", "4a", 0.3851, 0.2929, 0.0881], ["As", "4a", 0.4683, 0.157, 0.822], ["Se", "4a", 0.0344, 0.1689, 0.6731], ["Se", "4a", 0.0906, 0.3072, 0.0764], ["Se", "4a", 0.1208, 0.3407, 0.4305], ["Se", "4a", 0.131, 0.0796, 0.3308], ["Se", "4a", 0.2054, 0.2043, 0.0143], ["Se", "4a", 0.2986, 0.4602, 0.025], ["Se", "4a", 0.3064, 0.4039, 0.2467], ["Se", "4a", 0.3319, 0.2492, 0.4788], ["Se", "4a", 0.3697, 0.1599, 0.2932], ["Se", "4a", 0.3976, 0.3171, 0.8299], ["Se", "4a", 0.4001, 0.0993, 0.0108]]}}, "values": {"volume_Å3_per_atom": 29.06, "density_g_per_cm3": 4.66, "formation_energy_eV_per_atom": -0.87, "band_gap_eV": 1.45, "least_direct_gap_eV": 1.52, "magnetic_order": "none"}, "measured": ["Measured at an unlisted temperature: a = 15.111 Å, b = 13.242 Å, c = 10.041 Å and β = 99.77° (Do and Kanatzidis, Journal of Alloys and Compounds 381, 41, 2004; COD 1536471). The relaxed volume is 0.2% smaller. In the measured cell, the relaxed fractional coordinates put every atom within 0.05 Å of its measured place."], "notes_on_the_results": {"notes": ["Relaxed Rb₃Nb₂AsSe₁₁: space group Cc, 34 atoms in the primitive cell, 29.06 Å³ per atom, 4.66 g/cm³", "Neighbours: Rb1 has 11 Se at 3.41 to 4.19 Å and 2 Nb at 4.17 and 4.27 Å [1 more Se at 4.44 Å]. Rb2 has 10 Se at 3.44 to 3.98 Å and 1 As at 3.96 Å [1 more Se at 4.22 Å]. Rb3 has 10 Se at 3.34 to 4.09 Å and 1 As at 3.51 Å [2 more Se at 4.50 to 4.61 Å]. Nb1 has 7 Se at 2.35 to 2.88 Å [distorted NbSe₇ pentagonal bipyramid]. Nb2 has 7 Se at 2.35 to 2.94 Å [distorted NbSe₇ pentagonal bipyramid]. As has 3 Se (2 at 2.39 and 1 at 2.44 Å) and 2 Rb at 3.51 and 3.96 Å. Se1 and Se4 have 1 Nb at 2.35 Å and 4 Rb at 3.34 to 3.65 Å. Se2 has 1 Se at 2.38 Å, 1 Nb at 2.59 Å (Se–Se–Nb 64°) and 3 Rb (1 at 3.51, 1 at 3.62 and 1 at 3.98 Å). Se3 has 1 As at 2.39 Å, 1 Nb at 2.65 Å (As–Se–Nb 104°) and 2 Rb at 3.44 and 3.57 Å. Se5 has 1 Se at 2.38 Å, 2 Nb at 2.63 and 2.94 Å and 4 Rb at 3.55 to 4.09 Å. Se6 and Se8 have 1 Se at 2.34 to 2.36 Å, 1 Nb at 2.59 to 2.62 Å (Se–Se–Nb 64°) and 2 Rb at 3.36 to 3.58 Å. Se7 and Se9 have 1 Se at 2.34 to 2.36 Å, 2 Nb at 2.60 to 2.88 Å and 2 Rb at 3.55 to 3.92 Å. Se10 and Se11 have 1 As at 2.39 to 2.44 Å, 1 Nb at 2.64 to 2.71 Å (As–Se–Nb 89 to 92°) and 3 Rb at 3.74 to 4.19 Å. The shortest Nb–Nb distance is 3.71 Å.", "Formation energy: −0.870 eV per atom, from bcc Rb (space group Im-3m), bcc Nb (space group Im-3m), grey As (space group R-3m) and trigonal Se (space group P3_121).", "Magnetism: no moments survive from a start with parallel spins.", "Band gap (r²SCAN+D3): 1.45 eV, indirect, from Γ to a point near k = (0.88, 0.06, −0.53). The least direct gap is 1.52 eV, at a point near k = (0.67, 0, 0.42). Here k is in the reciprocal axes of the conventional cell."]}, "run_times": {"this_calculation": ["The learned potential PET-MAD, first guess at the structure, which DFT may not use (34 atoms): 11 s on 4 vCPUs (AMD EPYC).", "r²SCAN+D3 single point, 2 runs (34 atoms): 36 s (12 k-points, spin-polarised) and 59 s (45 k-points) on 16 vCPUs.", "r²SCAN+D3 relaxation (34 atoms, 12 k-points, 10 steps): 68 s on 16 vCPUs (Intel Xeon).", "r²SCAN+D3 single point with band energies, 3 runs (34 atoms, 12 k-points): from 47 s (bands at 47 k-points) to 1.8 min (bands at 56 k-points) on 16 vCPUs, summing to 3.5 min.", "s-dftd3, D3 dispersion energies at several volumes (34 atoms): 1 s on 4 vCPUs (Intel Xeon).", "Together these used 1.7 vCPU-hours."]}}